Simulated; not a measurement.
{"formula": "YScZn10", "space_group": "Pmmm", "property": "relaxed structure and formation energy", "method": {"name": "r²SCAN", "program": "dft", "known_error": "On alloys and other crystals with few anions or none in our tests, it missed measured formation enthalpies by 0.05 eV per atom and volumes by 1.5% on average. Its competing phases and elements may have used any of our builds. Put on one zero, their energies agreed within 0.13 meV per atom in nine of ten, but about one magnetic run in fifty ended in another state."}, "notes": ["A learned potential took the relaxation's first steps, and DFT finished it. No distortion of lower symmetry was looked for, except any that an order of spins or orbitals brings, so the crystal may be unstable against one.", "The hull is built from a list of measured and predicted phases of these elements, in the same method. Most of those were relaxed by a learned potential and then loosely by DFT, which in a few left the potential's cell as it was.", "In our tests the cohesive energies of 22 transition metals missed by 0.4 eV per atom on average, and a compound carries its elements' errors in proportion.", "The states at the Fermi level are averaged over about 0.1 eV.", "A label such as Zn1 counts that element's sites, in the structure's order.", "The formation energy is relative to hcp Y (ferromagnetic in r²SCAN, unlike the real metal; the moments lower that metal by about 40 meV per Y atom), hcp Sc (ferromagnetic in r²SCAN, unlike the real metal; the moments lower that metal by about 40 meV per Sc atom) and hcp Zn.", "Our list of phases has no other structure of this formula, so none was compared."], "values": {"formation_energy_eV_per_atom": -0.299, "energy_above_hull_meV_per_atom": 24, "cohesive_energy_eV_per_atom": 2.2, "band_gap_eV": 0.0, "states_at_fermi_level_per_eV_per_atom": 0.3, "unenhanced_sommerfeld_coefficient_mJ_per_K2_per_mol_of_atoms": 0.71, "density_g_per_cm3": 6.78, "volume_Å3_per_atom": 16.08, "magnetic_order": "none", "dimensions_of_bonding": 3, "is_polar": false, "nearest_neighbours_Å": {"Zn–Zn": 2.51, "Sc–Zn": 2.93, "Y–Zn": 3.04}, "neighbours": {"Y": "18 Zn at 3.04 to 3.34 Å", "Sc": "18 Zn at 2.93 to 3.32 Å", "Zn1": "8 Zn (4 at 2.51 and 4 at 2.58 Å) and 4 Sc at 3.32 Å [icosahedron]", "Zn2": "8 Zn (4 at 2.59 and 4 at 2.62 Å) and 4 Y at 3.32 Å [icosahedron]", "Zn3": "9 Zn (6 at 2.51 to 2.56 and 3 at 2.87 to 3.00 Å), 2 Sc at 2.97 Å and 1 Y at 3.06 Å", "Zn4": "9 Zn (6 at 2.54 to 2.59 and 3 at 3.00 to 3.14 Å), 1 Sc at 2.93 Å and 2 Y at 3.04 Å", "Zn5": "8 Zn at 2.54 to 2.62 Å, 2 Sc at 3.30 Å and 2 Y at 3.34 Å [icosahedron]"}, "lowest_mixture_of_other_formulas": [{"formula": "Y3Zn22", "space_group": "I4_1/amd", "share_of_atoms": 0.641, "formation_energy_eV_per_atom": -0.3, "structure_is_by_analogy": true}, {"formula": "ScZn3", "space_group": "Pnma", "share_of_atoms": 0.282, "formation_energy_eV_per_atom": -0.359, "structure_is_by_analogy": true}, {"formula": "YSc2Zn9", "space_group": "R-3m", "share_of_atoms": 0.077, "formation_energy_eV_per_atom": -0.377, "structure_is_from": "Alexandria"}], "energy_above_that_mixture_meV_per_atom": 24}, "structure": {"cell": {"a": 4.126, "b": 5.199, "c": 8.997}, "sites": [["Y", "1a", 0, 0, 0], ["Sc", "1g", 0, 0.5, 0.5], ["Zn", "1d", 0.5, 0, 0.5], ["Zn", "1f", 0.5, 0.5, 0], ["Zn", "2q", 0, 0, 0.3403], ["Zn", "2r", 0, 0.5, 0.1747], ["Zn", "4v", 0.5, 0.2508, 0.2529]], "relaxed_in": "r²SCAN", "before_relaxation": {"source": "a calculated one from the Alexandria database", "space_group": "Pmmm", "cell": {"a": 4.209, "b": 5.252, "c": 9.066}, "sites": [["Y", "1a", 0, 0, 0], ["Sc", "1g", 0, 0.5, 0.5], ["Zn", "1d", 0.5, 0, 0.5], ["Zn", "1f", 0.5, 0.5, 0], ["Zn", "2q", 0, 0, 0.3407], ["Zn", "2r", 0, 0.5, 0.1742], ["Zn", "4v", 0.5, 0.2503, 0.2518]]}}, "notes_on_the_results": {"notes": ["No lower state came from starting with parallel or opposed spins."]}, "run_times": {"relaxation_and_ground_state": ["The learned potential PET-MAD, first guess at the structure, which DFT may not use (12 atoms): 13 s on 4 vCPUs (Intel Xeon).", "r²SCAN single point, 10 runs (12 atoms): from 15 s (48 k-points, spin-polarised) to 32 s (448 k-points) on 4 vCPUs (AMD EPYC), summing to 3.6 min.", "r²SCAN single point, 5 runs (24 atoms, spin-polarised, light settings): from 15 s (96 k-points) to 26 s (84 k-points) on 16 vCPUs, summing to 91 s.", "r²SCAN relaxation, 2 runs (12 atoms): 11 s (210 k-points, 5 steps) and 14 s (448 k-points, 4 steps) on 16 vCPUs.", "r²SCAN single point with band energies (12 atoms, 252 k-points, bands at 225 k-points): 12 s on 16 vCPUs (AMD EPYC).", "Together these used 49 vCPU-minutes."]}}